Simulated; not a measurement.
{"formula": "Cs4AuSF", "space_group": "I4mm", "property": "effective masses", "method": {"name": "r²SCAN+rVV10 without spin–orbit coupling or phonons, as the bare bands' conductivity masses, averaged over each edge's carriers at 300 K", "program": "Our DFT code and BoltzTraP2 26.3.1", "known_error": "We have no test on bands as narrow as its holes', whose masses depend strongly on the functional, and whose real carriers often hop as small polarons, while in our tests the electrons' masses of 12 semiconductors were 8% off HSE06's."}, "notes": ["A carrier's mass is the harmonic mean over directions.", "The distance to the next band is the least at one k-point, among the states within 0.1 eV of the edge.", "Spin–orbit coupling on its heavy atoms can change the masses markedly.", "Values are capped at 50 mₑ. A heavier mass is only rough, and the interpolation's noise can make it far too light.", "Coordinates of k are in the reciprocal axes of the conventional cell.", "The remaining notes are on the crystal's structure and ground state.", "In our tests on compounds of Rh, Ir, Pd, Pt or Au with oxygen or a halogen, the gap in r²SCAN+rVV10 was typically 30 to 50% narrower than HSE06's, which may itself be too wide."], "structure": {"cell": {"a": 5.408, "c": 18.303}, "sites": [["Cs", "2a", 0, 0, 0], ["Cs", "2a", 0, 0, 0.3542], ["Cs", "4b", 0, 0.5, 0.1606], ["Au", "2a", 0, 0, 0.807], ["S", "2a", 0, 0, 0.5389], ["F", "2a", 0, 0, 0.1965]], "relaxed_in": "r²SCAN+rVV10", "starting_structure": "a calculated one from the Alexandria database"}, "values": {"electron_mass_mₑ": 0.83, "electron_masses_by_direction_mₑ": {"in the ab plane": 0.56, "along c": "over 50"}, "electron_density_of_states_mass_mₑ": 3.0, "effective_density_of_conduction_states_at_300_K_per_cm3": 1.3e+20, "conduction_bottom_at": "zone-boundary point k = (0.5, 0, 0.5)", "distance_to_the_next_conduction_band_eV": 1.16, "hole_mass_mₑ": 7.5, "hole_masses_by_direction_mₑ": {"in the ab plane": 5.1, "along c": "over 50"}, "hole_density_of_states_mass_mₑ": 12, "effective_density_of_valence_states_at_300_K_per_cm3": 1e+21, "valence_top_at": "zone-boundary point k = (0.5, 0.5, 0)", "distance_to_the_next_valence_band_eV": 0.0}, "ground_state": {"method": "r²SCAN+rVV10", "program": "our DFT code", "energy_above_hull_meV_per_atom": 50, "magnetic_order": "none"}, "repeats": [{"of": "a calculation of effective masses", "report": ["Carrier masses, on the structure that our DFT code relaxed, by BoltzTraP2 on VASP's bands in r²SCAN+rVV10 without spin–orbit coupling, whose gap is 1.82 eV. They are averaged over the carriers in all of a band edge's valleys at 300 K, with one relaxation time. Below, k is in the reciprocal axes of the conventional cell.", "Electrons, whose edge lies at the zone-boundary point k = (0.5, 0, 0.5): 0.56 mₑ in the ab plane and 160 along c, with a harmonic mean of 0.83. Their density-of-states mass, with all bands and valleys, is 2.97 mₑ. At the edge's own wavevector, the next band lies 1.29 eV higher. Among the states within 0.1 eV of the edge, that vertical distance falls to about 1.16 eV.", "Holes, whose edge lies at the zone-boundary point k = (0.5, 0.5, 0): 5.10 mₑ in the ab plane and 130 along c, with a harmonic mean of 7.49. Their density-of-states mass, with all bands and valleys, is 12.0 mₑ. At the edge's own wavevector, the next band lies 0.12 eV lower. Among the states within 0.1 eV of the edge, that vertical distance falls to zero.", "A mass over 50 mₑ is only rough, and the interpolation's noise can make it far too light.", "Each run chooses its own uniform k-mesh, which here has 243 points, so part of any difference from another run may be the mesh's."], "run_times": {"this_calculation": ["BoltzTraP2, band interpolation and Boltzmann transport (7 atoms, 4 bands, 427 irreducible k-points): 4 s on 4 vCPUs (Intel Xeon)."]}}], "notes_on_the_results": {"notes": ["Electrons, whose edge lies at the zone-boundary point k = (0.5, 0, 0.5): 0.56 mₑ in the ab plane and 160 along c, with a harmonic mean of 0.83. Their density-of-states mass, with all bands and valleys, is 2.96 mₑ. At the edge's own wavevector, the next band lies 1.29 eV higher. Among the states within 0.1 eV of the edge, that vertical distance falls to about 1.16 eV.", "Holes, whose edge lies at the zone-boundary point k = (0.5, 0.5, 0): 5.10 mₑ in the ab plane and 130 along c, with a harmonic mean of 7.50. Their density-of-states mass, with all bands and valleys, is 12.0 mₑ. At the edge's own wavevector, the next band lies 0.12 eV lower. Among the states within 0.1 eV of the edge, that vertical distance falls to zero."]}, "run_times": {"this_property": ["Our DFT code, r²SCAN+rVV10 single point with band energies, 2 runs (7 atoms, 36 k-points): 11 s (bands at 1 k-point) and 21 s (bands at 30 k-points) on 4 vCPUs (Intel Xeon).", "Our DFT code, r²SCAN+rVV10 single point with band energies, 4 runs (7 atoms, 36 k-points): from 17 s (bands at 247 k-points) to 28 s (bands at 190 k-points) on 16 vCPUs (Intel Xeon), summing to 93 s.", "BoltzTraP2, band interpolation and Boltzmann transport (7 atoms, 4 bands, 427 irreducible k-points): 6 s on 4 vCPUs (Intel Xeon).", "Together these used 27 vCPU-minutes."]}}